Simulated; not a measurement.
{"series": "Cl in place of Al at the interfaces of NiAl (CsCl type)", "what_changes": "the other material or the faces that meet", "about": "These values are gathered from the members' own records, and the series may have further members that aren't given here. A pair of members is compared in the methods that have both. The methods disagree on it if two put it in opposite orders, each by more than any stated margin, and it's otherwise too close to tell if one is within that margin. Signs are counted likewise. A percentage is null where the mean size is within the margin. Agreement between methods doesn't show that they're right.", "quantities": [{"quantity": "segregation energy, in eV: the guest's lowest form at the interface less its lowest in the bulk, so negative where it's bound", "methods_and_checks": [{"for": ["coincidence interface of NiAl(110) with two sheets of graphene"], "about": "r²SCAN+rVV10 relaxations, from a learned potential's search, with the other methods as single points on those structures, scaled to their own lattices. They're at 0 K, with one guest in a small periodic cell. A guest is kept to its named sort of site, in the bulk too, though it may prefer another. In our tests on 6 cases at interfaces, twice the area moved the lowest segregation energy by 0.04 eV on average (8% of the mean size, and at most 0.11 eV), and the change in the work of separation by 0.07 eV on average (8% of the mean size, and at most 0.18 eV). Harder searches on other potentials found a form over 0.05 eV lower, in the bulk or at the interface, in none of 20 random cases, and on the faces in 4 of 20. None of those tests had a compound wire or SiO2. Too few measurements could be compared to pass or fail our segregation energies at interfaces. Against the only one, a loosely measured enthalpy at Al's interface with Al₂O₃, r²SCAN bound the guest too weakly, by 57% of the measured size."}, {"for": ["coincidence interface of NiAl(110) with Si-terminated 3C-SiC(111)", "coincidence interface of NiAl(110) with Ru(0001)", "coincidence interface of NiAl(110) with bcc Ta(110)", "metastable form of the coincidence interface of NiAl(110) with N-terminated wurtzite AlN(000-1)", "coincidence interface of NiAl(110) with N-terminated wurtzite AlN(000-1)", "coincidence interface of NiAl(110) with Ta-terminated WC-type TaN(0001)", "coincidence interface of NiAl(110) with O-terminated α-quartz SiO2(0001)"], "about": "r²SCAN relaxations, from a learned potential's search, with the other methods as single points on those structures, scaled to their own lattices. They're at 0 K, with one guest in a small periodic cell. A guest is kept to its named sort of site, in the bulk too, though it may prefer another. In our tests on 6 cases at interfaces, twice the area moved the lowest segregation energy by 0.04 eV on average (8% of the mean size, and at most 0.11 eV), and the change in the work of separation by 0.07 eV on average (8% of the mean size, and at most 0.18 eV). Harder searches on other potentials found a form over 0.05 eV lower, in the bulk or at the interface, in none of 20 random cases, and on the faces in 4 of 20. None of those tests had a compound wire or SiO2. Too few measurements could be compared to pass or fail our segregation energies at interfaces. Against the only one, a loosely measured enthalpy at Al's interface with Al₂O₃, r²SCAN bound the guest too weakly, by 57% of the measured size."}], "members": [{"member": "coincidence interface of NiAl(110) with two sheets of graphene", "r²SCAN+rVV10": -3.34, "rev-vdW-DF2": -2.86, "RPBE+D4": -3.24}, {"member": "coincidence interface of NiAl(110) with Si-terminated 3C-SiC(111)", "r²SCAN": -2.84, "PBEsol": -2.41, "RPBE": -2.51}, {"member": "coincidence interface of NiAl(110) with Ru(0001)", "r²SCAN": -0.82, "PBEsol": -0.65, "RPBE": -0.63}, {"member": "coincidence interface of NiAl(110) with bcc Ta(110)", "r²SCAN": -1.75, "PBEsol": -1.64, "RPBE": -1.57}, {"member": "metastable form of the coincidence interface of NiAl(110) with N-terminated wurtzite AlN(000-1)", "note": "The clean interface is only metastable. The clean interface already has Ni near a site of the crystal's Al (0.9 Å from the plane). Sites here are named by their atoms in the clean cell. So a guest or vacancy in such an atom's place is really on the other sublattice, and its binding includes that antisite's removal, while the other element in its place restores the crystal's order.", "r²SCAN": -2.84, "PBEsol": -2.34, "RPBE": -2.33}, {"member": "coincidence interface of NiAl(110) with N-terminated wurtzite AlN(000-1)", "note": "The clean interface already has Ni on a site of the crystal's Al (2.8 Å from the plane). Sites here are named by their atoms in the clean cell. So a guest or vacancy in such an atom's place is really on the other sublattice, and its binding includes that antisite's removal, while the other element in its place restores the crystal's order.", "r²SCAN": -3.31, "PBEsol": -2.96, "RPBE": -2.9}, {"member": "coincidence interface of NiAl(110) with Ta-terminated WC-type TaN(0001)", "r²SCAN": -1.9, "PBEsol": -1.77, "RPBE": -1.69}, {"member": "coincidence interface of NiAl(110) with O-terminated α-quartz SiO2(0001)", "note": "A form at the interface that relaxed about 0.5 eV lower isn't counted, since in it the guest or a host's atom moved to the other element's site. The clean interface already has Ni on sites of the crystal's Al (1.3 to 1.6 Å from the plane). Sites here are named by their atoms in the clean cell. So a guest or vacancy in such an atom's place is really on the other sublattice, and its binding includes that antisite's removal, while the other element in its place restores the crystal's order.", "r²SCAN": -4.17, "PBEsol": -3.44, "RPBE": -3.64}], "agreement": {"margin": 0.05, "all methods": {"on_each_member's_sign": {"agree": 8, "disagree": 0}, "on_each_pair's_order": {"agree": 20, "disagree": 0, "too_close_to_tell": 1}}, "PBEsol against r²SCAN": {"on_each_member's_sign": {"agree": 7, "disagree": 0}, "on_each_pair's_order": {"agree": 20, "disagree": 0, "too_close_to_tell": 1}, "mean_difference": 0.346, "mean_absolute_difference_as_percent_of_the_mean_size": 13.7, "mean_absolute_difference_in_changes_between_members_as_percent_of_their_mean_size": 20.3}, "RPBE against r²SCAN": {"on_each_member's_sign": {"agree": 7, "disagree": 0}, "on_each_pair's_order": {"agree": 20, "disagree": 0, "too_close_to_tell": 1}, "mean_difference": 0.337, "mean_absolute_difference_as_percent_of_the_mean_size": 13.4, "mean_absolute_difference_in_changes_between_members_as_percent_of_their_mean_size": 13.4}}}, {"quantity": "change in the ideal work of separation, in eV for each guest, when the interface is parted into two free faces, with the guest on the face of the wire", "methods_and_checks": [{"for": ["coincidence interface of NiAl(110) with two sheets of graphene"], "about": "r²SCAN+rVV10 relaxations, from a learned potential's search, with the other methods as single points on those structures, scaled to their own lattices. They're at 0 K, with one guest in a small periodic cell. A guest is kept to its named sort of site, in the bulk too, though it may prefer another. In our tests on 6 cases at interfaces, twice the area moved the lowest segregation energy by 0.04 eV on average (8% of the mean size, and at most 0.11 eV), and the change in the work of separation by 0.07 eV on average (8% of the mean size, and at most 0.18 eV). Harder searches on other potentials found a form over 0.05 eV lower, in the bulk or at the interface, in none of 20 random cases, and on the faces in 4 of 20. None of those tests had a compound wire or SiO2. This sort missed its lab check, of the sign of a guest's effect on adhesion. With the guest in the lowest form that counted on either face, r²SCAN (in some cases r²SCAN+rVV10) had the right sign in 12 of 13 cases where it lowers a measured adhesion, and in 6 of 11 where it raises one (3 of 11 before we found values on oxides' faces unsound, and stopped counting them). With the guest kept on the wire's face those were 9 of 13 and 9 of 11. Most of the measurements are loose, and a bare face can be far more reactive than a real one."}, {"for": ["coincidence interface of NiAl(110) with Si-terminated 3C-SiC(111)", "coincidence interface of NiAl(110) with Ru(0001)", "coincidence interface of NiAl(110) with bcc Ta(110)", "metastable form of the coincidence interface of NiAl(110) with N-terminated wurtzite AlN(000-1)", "coincidence interface of NiAl(110) with N-terminated wurtzite AlN(000-1)", "coincidence interface of NiAl(110) with Ta-terminated WC-type TaN(0001)", "coincidence interface of NiAl(110) with O-terminated α-quartz SiO2(0001)"], "about": "r²SCAN relaxations, from a learned potential's search, with the other methods as single points on those structures, scaled to their own lattices. They're at 0 K, with one guest in a small periodic cell. A guest is kept to its named sort of site, in the bulk too, though it may prefer another. In our tests on 6 cases at interfaces, twice the area moved the lowest segregation energy by 0.04 eV on average (8% of the mean size, and at most 0.11 eV), and the change in the work of separation by 0.07 eV on average (8% of the mean size, and at most 0.18 eV). Harder searches on other potentials found a form over 0.05 eV lower, in the bulk or at the interface, in none of 20 random cases, and on the faces in 4 of 20. None of those tests had a compound wire or SiO2. This sort missed its lab check, of the sign of a guest's effect on adhesion. With the guest in the lowest form that counted on either face, r²SCAN (in some cases r²SCAN+rVV10) had the right sign in 12 of 13 cases where it lowers a measured adhesion, and in 6 of 11 where it raises one (3 of 11 before we found values on oxides' faces unsound, and stopped counting them). With the guest kept on the wire's face those were 9 of 13 and 9 of 11. Most of the measurements are loose, and a bare face can be far more reactive than a real one."}], "members": [{"member": "coincidence interface of NiAl(110) with two sheets of graphene", "r²SCAN+rVV10": -0.48, "rev-vdW-DF2": -0.5, "RPBE+D4": -0.41}, {"member": "coincidence interface of NiAl(110) with Si-terminated 3C-SiC(111)", "note": "In r²SCAN, PBEsol and RPBE, on the faces, the cell without the guest is magnetic, and the guest can change its moments. ", "r²SCAN": -1.28, "PBEsol": -1.11, "RPBE": -1.37}, {"member": "coincidence interface of NiAl(110) with Ru(0001)", "note": "The clean NiAl parts more easily within itself, so this isn't where the joint would break, and its own atoms may also gain by staying on the other face.", "r²SCAN": -3.29, "PBEsol": -2.87, "RPBE": -3.23}, {"member": "coincidence interface of NiAl(110) with bcc Ta(110)", "note": "The clean NiAl parts more easily within itself, so this isn't where the joint would break, and its own atoms may also gain by staying on the other face.", "r²SCAN": -2.33, "PBEsol": -1.84, "RPBE": -2.26}, {"member": "metastable form of the coincidence interface of NiAl(110) with N-terminated wurtzite AlN(000-1)", "note": "The clean interface is only metastable. In r²SCAN, PBEsol and RPBE, on the faces, the cell without the guest is magnetic, and the guest can change its moments. The clean NiAl parts more easily within itself, so this isn't where the joint would break, and its own atoms may also gain by staying on the other face. So its faces are metastable, and the value of a guest that disturbs them is unsure by up to about 0.6 eV. The clean interface already has Ni near a site of the crystal's Al (0.9 Å from the plane). Sites here are named by their atoms in the clean cell. So a guest or vacancy in such an atom's place is really on the other sublattice, and its binding includes that antisite's removal, while the other element in its place restores the crystal's order.", "r²SCAN": -2.86, "PBEsol": -2.7, "RPBE": -3.04}, {"member": "coincidence interface of NiAl(110) with N-terminated wurtzite AlN(000-1)", "note": "In r²SCAN, PBEsol and RPBE, on the faces, the cell without the guest is magnetic, and the guest can change its moments. The clean NiAl parts more easily within itself, so this isn't where the joint would break, and its own atoms may also gain by staying on the other face. The clean interface already has Ni on a site of the crystal's Al (2.8 Å from the plane). Sites here are named by their atoms in the clean cell. So a guest or vacancy in such an atom's place is really on the other sublattice, and its binding includes that antisite's removal, while the other element in its place restores the crystal's order.", "r²SCAN": -2.68, "PBEsol": -2.29, "RPBE": -2.8}, {"member": "coincidence interface of NiAl(110) with Ta-terminated WC-type TaN(0001)", "note": "In r²SCAN, on the faces, the cell without the guest is magnetic, which may be an artefact. The clean NiAl parts more easily within itself, so this isn't where the joint would break, and its own atoms may also gain by staying on the other face.", "r²SCAN": -2.18, "PBEsol": -1.72, "RPBE": -2.15}, {"member": "coincidence interface of NiAl(110) with O-terminated α-quartz SiO2(0001)", "note": "A form at the interface that relaxed about 0.5 eV lower isn't counted, since in it the guest or a host's atom moved to the other element's site. A form on the faces that relaxed about 1.1 eV lower isn't counted, since in it the guest and another defect lie apart. In r²SCAN, PBEsol and RPBE, on the faces, the cell without the guest is magnetic, and the guest can change its moments. The clean NiAl parts more easily within itself, so this isn't where the joint would break, and its own atoms may also gain by staying on the other face. So its faces are metastable, and the value of a guest that disturbs them is unsure by up to about 1.0 eV. The bare oxygen-rich face is far more reactive than a real one, and the lowest way of pairing its oxygens wasn't searched for. The clean interface already has Ni on sites of the crystal's Al (1.3 to 1.6 Å from the plane). Sites here are named by their atoms in the clean cell. So a guest or vacancy in such an atom's place is really on the other sublattice, and its binding includes that antisite's removal, while the other element in its place restores the crystal's order.", "r²SCAN": -2.38, "PBEsol": -2.52, "RPBE": -2.38}], "agreement": {"margin": 0.05, "all methods": {"on_each_member's_sign": {"agree": 8, "disagree": 0}, "on_each_pair's_order": {"agree": 19, "disagree": 1, "too_close_to_tell": 1}}, "PBEsol against r²SCAN": {"on_each_member's_sign": {"agree": 7, "disagree": 0}, "on_each_pair's_order": {"agree": 19, "disagree": 1, "too_close_to_tell": 1}, "mean_difference": 0.279, "mean_absolute_difference_as_percent_of_the_mean_size": 13.1, "mean_absolute_difference_in_changes_between_members_as_percent_of_their_mean_size": 35.4}, "RPBE against r²SCAN": {"on_each_member's_sign": {"agree": 7, "disagree": 0}, "on_each_pair's_order": {"agree": 20, "disagree": 0, "too_close_to_tell": 1}, "mean_difference": -0.0329, "mean_absolute_difference_as_percent_of_the_mean_size": 3.2, "mean_absolute_difference_in_changes_between_members_as_percent_of_their_mean_size": 15.9}}}, {"quantity": "change in the ideal work of separation, in eV for each guest, when the interface is parted into two free faces, with the guest on the face of the other material", "methods_and_checks": ["r²SCAN relaxations, from a learned potential's search, with the other methods as single points on those structures, scaled to their own lattices. They're at 0 K, with one guest in a small periodic cell. A guest is kept to its named sort of site, in the bulk too, though it may prefer another. In our tests on 6 cases at interfaces, twice the area moved the lowest segregation energy by 0.04 eV on average (8% of the mean size, and at most 0.11 eV), and the change in the work of separation by 0.07 eV on average (8% of the mean size, and at most 0.18 eV). Harder searches on other potentials found a form over 0.05 eV lower, in the bulk or at the interface, in none of 20 random cases, and on the faces in 4 of 20. None of those tests had a compound wire or SiO2. This sort missed its lab check, of the sign of a guest's effect on adhesion. With the guest in the lowest form that counted on either face, r²SCAN (in some cases r²SCAN+rVV10) had the right sign in 12 of 13 cases where it lowers a measured adhesion, and in 6 of 11 where it raises one (3 of 11 before we found values on oxides' faces unsound, and stopped counting them). With the guest kept on the wire's face those were 9 of 13 and 9 of 11. Most of the measurements are loose, and a bare face can be far more reactive than a real one."], "members": [{"member": "coincidence interface of NiAl(110) with Si-terminated 3C-SiC(111)", "note": "In r²SCAN, PBEsol and RPBE, on the faces, the cell without the guest is magnetic, and the guest can change its moments. ", "r²SCAN": -2.13, "PBEsol": -1.96, "RPBE": -2.35}, {"member": "coincidence interface of NiAl(110) with Ru(0001)", "note": "The clean NiAl parts more easily within itself, so this isn't where the joint would break, and its own atoms may also gain by staying on the other face.", "r²SCAN": -3.27, "PBEsol": -2.94, "RPBE": -3.24}, {"member": "coincidence interface of NiAl(110) with bcc Ta(110)", "note": "The clean NiAl parts more easily within itself, so this isn't where the joint would break, and its own atoms may also gain by staying on the other face.", "r²SCAN": -3.38, "PBEsol": -2.82, "RPBE": -3.23}, {"member": "coincidence interface of NiAl(110) with Ta-terminated WC-type TaN(0001)", "note": "In r²SCAN, on the faces, the cell without the guest is magnetic, which may be an artefact. The clean NiAl parts more easily within itself, so this isn't where the joint would break, and its own atoms may also gain by staying on the other face.", "r²SCAN": -3.56, "PBEsol": -3.07, "RPBE": -3.46}], "agreement": {"margin": 0.05, "all methods": {"on_each_member's_sign": {"agree": 4, "disagree": 0}, "on_each_pair's_order": {"agree": 5, "disagree": 1}}, "PBEsol against r²SCAN": {"on_each_member's_sign": {"agree": 4, "disagree": 0}, "on_each_pair's_order": {"agree": 5, "disagree": 1}, "mean_difference": 0.388, "mean_absolute_difference_as_percent_of_the_mean_size": 12.6, "mean_absolute_difference_in_changes_between_members_as_percent_of_their_mean_size": 30.2}, "RPBE against r²SCAN": {"on_each_member's_sign": {"agree": 4, "disagree": 0}, "on_each_pair's_order": {"agree": 5, "disagree": 0, "too_close_to_tell": 1}, "mean_difference": 0.015, "mean_absolute_difference_as_percent_of_the_mean_size": 4.1, "mean_absolute_difference_in_changes_between_members_as_percent_of_their_mean_size": 26.8}}}]}